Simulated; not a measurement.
{"formula": "La6RuIr2", "space_group": "P2_1/c", "property": "electric field gradients and quadrupole couplings", "method": {"name": "r²SCAN", "program": "dft", "known_error": "These runs use's own PAW data, which differ from the ground state's."}, "notes": ["The gradients are for atoms at rest. Vzz is the tensor's principal value of largest size. A coupling is the size of eQVzz/h, for the isotope's tabulated quadrupole moment Q (Stone, IAEA, INDC(NDS)-0833, 2021). A site's number counts its element's sites in the structure's order.", "Spin–orbit coupling is left out, which can move the gradients at and beside Ir. In our tests it moved some heavy elements' by next to nothing, and Bi's in Bi₂Se₃ by over half.", "At La1, La2, La3 and Ru, a coarser mesh of k-points may change the gradient by up to a quarter, or by 0.04 × 10²¹ V/m² where it is small."], "values": {"sites": {"La1": {"Vzz_1e21_V_per_m2": -7.72, "asymmetry": 0.57, "isotope": "139La", "quadrupole_coupling_size_MHz": 38.4, "highest_NQR_line_MHz": 7.96}, "La2": {"Vzz_1e21_V_per_m2": 4.74, "asymmetry": 0.5, "isotope": "139La", "quadrupole_coupling_size_MHz": 23.6, "highest_NQR_line_MHz": 4.92}, "La3": {"Vzz_1e21_V_per_m2": -9.1, "asymmetry": 0.38, "isotope": "139La", "quadrupole_coupling_size_MHz": 45.3, "highest_NQR_line_MHz": 9.57}, "Ru": {"Vzz_1e21_V_per_m2": -3.69, "asymmetry": 0.35, "isotope": "101Ru", "quadrupole_coupling_size_MHz": 41.1, "highest_NQR_line_MHz": 12.0}, "Ir": {"Vzz_1e21_V_per_m2": -21.6, "asymmetry": 0.18, "Vzz_axis": "at 72° to its shortest bond (to La)", "isotope": "191Ir", "quadrupole_coupling_size_MHz": 425, "highest_NQR_line_MHz": 214}}}, "structure": {"cell": {"a": 7.048, "b": 7.403, "c": 12.289, "beta": 120.03}, "sites": [["La", "4e", 0.0671, 0.0781, 0.2394], ["La", "4e", 0.2756, 0.6886, 0.0929], ["La", "4e", 0.3818, 0.1806, 0.0618], ["Ru", "2a", 0, 0, 0], ["Ir", "4e", 0.3269, 0.1004, 0.7863]], "relaxed_in": "r²SCAN", "starting_structure": "a calculated one from the Alexandria database"}, "ground_state": {"method": "r²SCAN", "program": "dft", "energy_above_hull_meV_per_atom": 40, "magnetic_order": "none"}, "notes_on_the_results": {"notes": ["By Löwdin's projections in the DFT code, Ir's d orbitals hold 8.13 electrons, and dxy + dx²−y² − (dxz + dyz)/2 − dz² is −0.05, with z along the axis of Vzz. These counts move charge from anions to cations, so they compare only between sites with like neighbours, and to about 0.03 electron. A positive imbalance makes Vzz more positive, but uneven p orbitals, which aren't counted, often outweigh it.", "The gradient at Ir is less sure than the known error says."]}, "run_times": {"this_property": ["r²SCAN single point with electric field gradients (18 atoms, 360 k-points): 65 s on 16 vCPUs (Intel Xeon).", "r²SCAN single point with electric field gradients on a coarser k-mesh as a check (18 atoms, 168 k-points): 2.2 min on 4 vCPUs (Intel Xeon).", "r²SCAN single point (18 atoms, 168 k-points): 59 s on 16 vCPUs (Intel Xeon).", "Together these used 42 vCPU-minutes."]}}